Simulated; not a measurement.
{"formula": "KLiTmF5", "space_group": "P2_1/c", "property": "refractive index and optical absorption", "method": {"name": "r²SCAN by independent particles, moved to HSE06's gap, without excitons, local fields, phonons or spin–orbit coupling", "program": "our DFT code"}, "notes": ["The 4f electrons of Tm are held in the core, so every transition from or to them is missing, and the real crystal can absorb light below these onsets.", "The onsets rest on HSE06's gap, which is too narrow in such halides, and leave out excitons, which lower a real edge and so take back part of that error. In our tests on five, that gap lay from 1.5 eV under the measured edge of absorption to 0.3 above it.", "The remaining notes are on the crystal's structure and ground state.", "Tm is calculated as trivalent, with its 4f electrons held in the core, so their moment and levels are left out. Its PAW file is pslibrary's, regenerated with an added f projector that was set by agreement with VASP.", "Tm's empty 4f level may really lie below the conduction band, and narrow the gap.", "The gap in r²SCAN is usually too narrow, unless a real 4f level lies inside it."], "values": {"refractive_index_at_long_wavelengths": 1.45, "electronic_permittivity": 2.11, "refractive_index_at_589_nm": 1.46, "birefringence_at_long_wavelengths": 0.003, "birefringence_at_589_nm": 0.003, "abbe_number": 110, "onset_of_direct_absorption_at_1_per_μm_eV": 9.64, "onset_above_band_gap_eV": 0.07, "onset_of_direct_absorption_at_10_per_μm_eV": 10.58, "direct_absorption_at_589_nm_per_μm": 0, "efficiency_of_an_ideal_solar_cell_0.5_μm_thick_by_direct_absorption_percent": 0.0}, "structure": {"cell": {"a": 6.343, "b": 11.642, "c": 6.183, "beta": 113.72}, "sites": [["K", "4e", 0.0541, 0.1509, 0.0408], ["Li", "4e", 0.4395, 0.7462, 0.5393], ["Tm", "4e", 0.3177, 0.5023, 0.1804], ["F", "4e", 0.0448, 0.5098, 0.8272], ["F", "4e", 0.2744, 0.6928, 0.2225], ["F", "4e", 0.2912, 0.1733, 0.7783], ["F", "4e", 0.3349, 0.5298, 0.5488], ["F", "4e", 0.4644, 0.1041, 0.4652]], "relaxed_in": "r²SCAN", "starting_structure": "a calculated one from the Materials Project"}, "ground_state": {"method": "r²SCAN", "program": "our DFT code", "energy_above_hull_meV_per_atom": 0, "magnetic_order_without_4f_moments": "none"}, "notes_on_the_results": {"notes": ["Every transition is moved up by 1.37 eV, which makes the least direct gap 9.59 eV, as in HSE06. That is also its band gap, to within 0.02 eV.", "The transition across r²SCAN's least direct gap, at Γ, is allowed: its Kane energy 2|p|²/m is 1.90 eV, as a mean over polarisations. That is summed over the 2 transitions within about 0.03 eV of the lowest. Another strong transition lies only 0.15 eV higher, and isn't counted.", "Some polarisation reaches 1 per μm at 9.59 eV, and at 9.75 eV all of them do, a spread of 0.16 eV. The first polarisation lies at 31° from c and the last along b, 90° apart.", "Up to 17 eV, the mean ε₂, smoothed, has a peak of 2.9 at 13.1 eV."], "on_the_method": {"known_error": "We have no test with 4f electrons held in the core, and in our tests on 54 other crystals with direct gaps over 1.2 eV, it missed the refractive index measured below the gap by 3% on average."}}, "run_times": {"this_property": ["Our DFT code, HSE06 single point with band energies (32 atoms, 18 k-points, bands at 7 k-points): 5.2 min on 16 vCPUs (AMD EPYC).", "Our DFT code, r²SCAN single point with independent-particle optics, 2 runs (32 atoms, 40 k-points): 22 s (1 k-point for the optics, 95 empty bands) and 5.8 min (131 empty bands) on 16 vCPUs (AMD EPYC).", "Together these used 3.0 vCPU-hours."]}}